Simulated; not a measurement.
{"formula": "Hf3AlN", "space_group": "Cmcm", "property": "lattice thermal conductivity", "of": {"temperature_K": 300}, "method": {"name": "the phonons' Boltzmann equation with three-phonon, four-phonon and isotope scattering but none by electrons, and wave-like tunnelling between branches, on forces from r²SCAN", "program": "The DFT code, phono3py 4.13 and FourPhonon 1.3, with our own scripts for the force constants", "known_error": "In our test on six metals, against the lattice's part in published calculations that have the electrons' scattering, three came within 15% and three were about 2 to 4 times too high, and four carbides and nitrides that we checked for their high values were 4 to 9 times too high."}, "notes": ["The crystal is taken as perfectly ordered, and any mixing of its elements on one kind of site, as in a solid solution, would usually lower the conductivity, and greatly if their masses differ widely.", "The conductivity is a mean over directions, for the perfect lattice as it is at 0 K, whether or not that survives to this temperature.", "The force constants were fitted to the forces in 128 randomly displaced supercells, without the long-range forces of Born charges, which need a gap.", "In r²SCAN the crystal has no gap, or one of under 0.1 eV. Heat that electrons carry, which is most of a good metal's, is left out, and so is their scattering of phonons. In our test, InAs, InSb and black phosphorus, whose calculated gaps are under 0.1 eV, came within 13% of their measured conductivities. Cu, TiC and θ-TaN came within 15% of the lattice's part in published calculations that have that scattering, but W was 4 times as high. Al was about 2 to 3.5 times as high as published even without it. TiN, HfN, TaC and NbC, which were checked for their high values, were 4 to 9 times as high as published lattice parts.", "The strongest bonds set the cubic forces' share, which says little of a loosely held atom.", "The carriers' medians are weighted by the heat that each mode carries, and that of the free path needn't be the product of the other two. These medians follow whichever modes still carry the heat, so more scattering can raise them.", "Branches are counted from the lowest at each wavevector.", "The phonons' mesh has 850 wavevectors, and a listed mode's share of the heat is that of all its equivalent wavevectors together. The modes nearest Γ also stand for the longer waves that the mesh misses, so their shares, and those of the lowest frequencies, depend on the mesh.", "The grains' walls are taken to scatter every phonon.", "The heat capacity and the diffusivity too are the vibrations' alone.", "The supercells' electrons are smeared by 0.2 eV, which weakens any anomaly that comes from the Fermi surface.", "Wavevectors q are in the reciprocal axes of the conventional cell.", "The values leave out spin–orbit coupling."], "caution": "Some of these results are doubtful; see the notes after them.", "structure": {"cell": {"a": 3.308, "b": 11.345, "c": 8.856}, "sites": [["Hf", "4c", 0, 0.0434, 0.25], ["Hf", "8f", 0, 0.3714, 0.0421], ["Al", "4c", 0, 0.7468, 0.25], ["N", "4a", 0, 0, 0]], "relaxed_in": "r²SCAN", "starting_structure": "a calculated one from the Materials Project"}, "values": {"conductivity_W_per_m_K": 20, "conductivity_by_axis_W_per_m_K": {"a": 25, "b": 13, "c": 21}, "isotopically_pure_conductivity_W_per_m_K": 21, "conductivity_in_100_nm_grains_W_per_m_K": 11, "lattice_thermal_diffusivity_mm2_per_s": 9.0, "isochoric_heat_capacity_MJ_per_m3_K": 2.19, "heat_carriers": {"median_free_path_nm": 73, "median_speed_km_per_s": 2.0, "median_lifetime_ps": 42, "percent_of_heat_capacity_that_carries_half_the_heat": 3.8}, "frequency_below_which_heat_is_carried_cm-1": {"50%": 85, "90%": 134}, "percent_of_heat_by_frequency_cm-1": {"0 to 20": 2, "20 to 40": 13, "40 to 60": 11, "60 to 80": 19, "80 to 100": 23, "100 to 120": 16, "120 to 140": 10, "140 to 160": 4, "over 160": 3}, "percent_of_heat_by_branch": {"1": 14, "2": 16, "3": 22, "4": 10, "5": 9, "6": 5, "7 to 30": 23}, "modes_that_carry_the_most_heat": [{"branch": 3, "at": "q = (1/17, 0, 0)", "equivalent_wavevectors": 2, "frequency_cm-1": 31, "speed_km_per_s": 5.1, "lifetime_ps": 130, "percent_of_heat": 1.7}, {"branch": 3, "at": "q = (1/17, 1/5, 1/5)", "equivalent_wavevectors": 8, "frequency_cm-1": 57, "speed_km_per_s": 4.6, "lifetime_ps": 41, "percent_of_heat": 1.5}, {"branch": 3, "at": "q = (0, 1/5, 0)", "equivalent_wavevectors": 2, "frequency_cm-1": 27, "speed_km_per_s": 4.4, "lifetime_ps": 130, "percent_of_heat": 1.2}, {"branch": 3, "at": "q = (0, 1/5, 1/5)", "equivalent_wavevectors": 4, "frequency_cm-1": 46, "speed_km_per_s": 4.5, "lifetime_ps": 57, "percent_of_heat": 1.2}, {"branch": 3, "at": "q = (2/17, 1/5, 1/5)", "equivalent_wavevectors": 8, "frequency_cm-1": 77, "speed_km_per_s": 4.0, "lifetime_ps": 50, "percent_of_heat": 1.1}, {"branch": 1, "at": "q = (1/17, 0, 0)", "equivalent_wavevectors": 2, "frequency_cm-1": 20, "speed_km_per_s": 3.3, "lifetime_ps": 200, "percent_of_heat": 1.0}, {"branch": 3, "at": "q = (0, 0, 1/5)", "equivalent_wavevectors": 2, "frequency_cm-1": 37, "speed_km_per_s": 4.7, "lifetime_ps": 67, "percent_of_heat": 1.0}, {"branch": 3, "at": "q = (2/17, 0, 1/5)", "equivalent_wavevectors": 4, "frequency_cm-1": 71, "speed_km_per_s": 4.4, "lifetime_ps": 63, "percent_of_heat": 0.9}], "heat_capacity_weighted_anharmonic_linewidth_percent_of_frequency": 0.23, "cubic_forces_at_classical_thermal_displacements_percent_of_harmonic": 13, "four_phonon_percent_of_heat_carrying_phonons_scattering": 10, "tunnelling_percent_of_conductivity": 0}, "measured": ["Measured on Hf3AlN (phase not stated): thermal conductivity 11.7 W/(m K) (ceramic)."], "ground_state": {"method": "r²SCAN", "program": "dft", "energy_above_hull_meV_per_atom": 0, "magnetic_order": "none"}, "notes_on_the_results": {"notes": ["Its phonons live so long that scattering by electrons, which is left out, may well dominate. So the conductivity may be several times too high, and fall too fast with temperature.", "The conductivity would be 15% higher without four-phonon scattering, and 1% lower in the relaxation-time approximation.", "Our own correction for the longest sound waves, which phono3py's mesh samples poorly, gives 7% of the conductivity.", "A separate calculation of its harmonic spectrum, by frozen waves, found no imaginary mode at its own wavevectors."]}, "run_times": {"this_property": ["Drawing of randomly displaced supercells: 2 s on 4 vCPUs (AMD EPYC).", "r²SCAN single point, 132 runs: from 20 s (30 atoms, 45 k-points) to 1.7 min (50 atoms, 60 k-points) on 16 vCPUs, summing to 99 min.", "phono3py and FourPhonon, phonon Boltzmann transport with three-phonon scattering and randomly sampled four-phonon processes, after a fit of force constants to given forces (10 atoms, 850 three-phonon q-points): 3.2 min on 16 vCPUs (AMD EPYC).", "Together these used 27 vCPU-hours."]}}